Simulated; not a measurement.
{"formula": "Sr2In2O5", "space_group": "Ima2", "property": "point defect", "of": {"defect": "Sr on In's site", "site": ["In", "4b", 0.25, 0.5634, 0.028]}, "method": {"name": "HSE06 supercell at one k-point, with the atoms held where r²SCAN left them after a search in PBEsol, and corrected for its size", "program": "VASP 6.6.1, with our DFT code for the band gap and the permittivities, and pydefect 0.10.1 for the correction", "known_error": "This sort of defect wasn't checked systematically, but donors' levels deeper than 0.1 eV were 0.3 eV from measured ones on average, and anion vacancies' 0.5 eV; it binds localised holes less deeply than our study in r²SCAN, by up to 2 eV in the widest gaps."}, "notes": ["Only the nearest neighbours are listed, so longer bonds may be left out.", "The remaining notes are on the crystal's structure and ground state.", "The gap of an oxide of Zn, Cd, In or tetravalent Sn in r²SCAN is often half the real one."], "caution": "Some of these results are doubtful; see the notes after them.", "values": {"host_band_gap_eV": 2.3, "stable_charges": [0, -1], "further_charges_may_be_stable": true, "transition_levels": [{"charges": "0/-1", "above_valence_band_eV": null, "below_conduction_band_eV": null}]}, "structure": {"cell": {"a": 15.862, "b": 6.066, "c": 5.837}, "sites": [["Sr", "8c", 0.107, 0.025, 0], ["In", "4a", 0, 0, 0.4866], ["In", "4b", 0.25, 0.5634, 0.028], ["O", "4b", 0.25, 0.6178, 0.3858], ["O", "8c", 0.0161, 0.7442, 0.2403], ["O", "8c", 0.1385, 0.0782, 0.4436]], "relaxed_in": "r²SCAN", "starting_structure": "a measured one from the Crystallography Open Database"}, "ground_state": {"method": "r²SCAN", "program": "our DFT code", "energy_above_hull_meV_per_atom": 46, "magnetic_order": "none"}, "notes_on_the_results": {"notes": ["Charges from +3 to −1 were calculated, in a supercell of 90 atoms whose images lie 12.2 Å apart. There, at one mean-value k-point, away from Γ, VASP relaxed 14 defect structures with PBEsol, and then, with r²SCAN, the best at each charge that the defect held. A relaxation stops, often at its first step in the second functional, once it is predicted to gain under 4 meV more in the first or 8 meV in the second, and that gain is counted. One that runs out of steps may have up to 50 meV left. The size correction (after Kumagai and Oba) uses a static permittivity of 11.4 to 15.8 by axis. Of two sites it is on the one that is lowest at a charge of −1, by 1.01 eV in PBEsol. Its other charges were started only there, and on another site its levels may differ.", "VASP then ran HSE06 on two of the defect's structures and on the perfect cell, with the atoms held. Those are the states that were stable in r²SCAN or might become so, and the hybrid hasn't tested any other charge. The valence-band top is the perfect cell's highest level, moved by r²SCAN's step from its k-point to the true top, and the gap of 2.3 eV is HSE06's by our DFT code.", "As the Fermi level rises through the gap, the defect's charge goes from 0 to −1. (0/−1) isn't settled: at a charge of 0, the study in r²SCAN, with self-interaction taken out, traps its hole, and the hybrid binds it less than that study does, and by under 0.6 eV if at all, on a structure from that study. It isn't known whether the defect can turn positive.", "Counting from the valence-band top, the study from r²SCAN's energies, in the same gap, has (0/−1) at 0.65 eV. That study's energy at a charge of 0 isn't plain r²SCAN's, whose self-interaction tends to spread a carrier. The trapped hole's energy is taken from its orbital, as calculated in the same structure without that carrier.", "At a charge of −1, it has 4 O at 2.30 to 2.42 Å, where In had 4 O at 2.03 to 2.11 Å.", "With self-interaction taken out, the study in r²SCAN traps a hole 0.65 eV from the valence-band top, at a charge of 0. Methods can differ by half an eV or more on such a carrier, even on one structure.", "These further numbers aren't settled. A state at a charge of 0 isn't counted, since a carrier is bound less than in r²SCAN with its self-interaction taken out. If it is counted, then by HSE06's own states, at 0 and −1, (0/−1) lies 0.18 eV above the valence-band top.", "No starting structure put a second hole into the first one's distortion, so a state with two may lie lower than any here, which would deepen its level or add one."]}, "run_times": {"this_property": ["Our DFT code, r²SCAN single point (18 atoms, 32 k-points): 14 s on 4 vCPUs (Intel Xeon 6975P-C).", "Our DFT code, HSE06 single point (18 atoms, 64 k-points): 2.0 min on 16 vCPUs (AMD EPYC).", "Our DFT code, r²SCAN single point with band energies (18 atoms, 64 k-points, bands at 4 k-points): 25 s on 4 vCPUs (Intel Xeon).", "Our DFT code, r²SCAN DFPT Γ-point phonons, permittivity and Born charges with their ground state (18 atoms, 120 k-points, further k-points of its own for the field's response): 1.8 min on 16 vCPUs (AMD EPYC).", "pydefect, finite-size charge corrections, 20 runs: 2 to 3 s each on 4 vCPUs, summing to 45 s.", "Its runs, timed or not, include those on the perfect crystal, and the semilocal search for the defect's structures."]}}